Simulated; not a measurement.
{"material": "amorphous B₃₉H₃₅N₂₆ at 2.630 g/cm³", "nominal_atomic_percent": {"B": 39.0, "H": 35.0, "N": 26.0}, "how_its_cells_were_made": "Learned potentials (NEPs) cooled 6 melts of about 133 atoms (starting temperature 3800 to 4000 K) at 8.7 to 130 K/ps, at the stated density. Of several coolings of each, the amorphous one of lowest energy was annealed by the learned potential PET-MAD. The amorphous ones were 6 from NEP89. VASP, in r²SCAN+rVV10 without spin, then relaxed each glass's atoms at 0 K. Springs hindered gas molecules from forming while it was hot. The density is an input. So fast a quench leaves far more dangling bonds than a real film has, and the composition may really crystallise or unmix.", "cells": 6, "density": {"method": "It's an input.", "g_per_cm3": 2.63}, "pressure": {"method": "The static pressure at that density, in r²SCAN+rVV10 by our DFT code.", "known_error": "It was within 1.5 GPa of VASP's in 19 films. It depends on the quench, and isn't a prediction of a deposited film's stress.", "caution": "Some of these results are doubtful; see the notes after them.", "gpa": 33.0, "notes_on_the_results": {"caution": ["At this density the quenched network is strongly compressed, so the values below aren't those of a film that is free of stress."]}}, "thermal_conductivity": {"method": "Calculated by the harmonic theory of Allen and Feldman, in r²SCAN+rVV10 without spin, by our plane-wave PAW DFT code. That relaxed each cell's atoms again at its volume, to 0.003 eV/Å, and found its force constants by perturbation theory, at 500 eV and the k-point (¼, ¼, ¼). They were interpolated to 4×4×4 wavevectors, with the long-ranged forces of the Born charges. A mode's diffusivity sums its couplings to the others by the heat flux, and we gave that sum's delta function a Gaussian's standard deviation of 2.4 to 2.6 meV, which is four spacings of the lower half of the modes. The modes have Bose–Einstein statistics, and the structure is frozen at every temperature. Anharmonicity, the long free paths of sound waves, any electrons' heat and a film's interfaces are left out.", "known_error": "It failed its check, and can read far too low. For 17 films of silicon nitride, silicon and carbon at room temperature, it gave a median 0.7 of the measured value, and 0.4 to 1.0 for eight in ten. It told them apart no better than one constant does. Hydrogenated silicon came out at a third of the measured value, and a bulk diamond-like carbon at under a tenth. Three carbon films read 0.8 to 1.5 at room temperature, and 0.4 to 0.9 at 100 K.", "numerical_tests": "In tests on ten networks' cells, more k-points moved the value at 300 K by 1% or less, and the Born charges' forces by up to 3%. Twice the atoms raised silicon's by 11%. VASP's force constants, with our own sum, agreed within about 1% in one cell.", "cautions": ["Some of these results are doubtful; see the notes after them."], "at_300_k_w_per_m_k": 1.81, "its_standard_error_over_the_cells": 0.09, "by_cell_at_300_k_w_per_m_k": {"1": 2.16, "2": 2.04, "3": 1.68, "4": 1.62, "5": 1.67, "6": 1.68}, "thermal_diffusivity_at_300_k_mm2_per_s": 0.752, "by_temperature_w_per_m_k": {"100 K": 0.485, "150 K": 0.879, "200 K": 1.24, "250 K": 1.55, "300 K": 1.81, "400 K": 2.19, "500 K": 2.45, "600 K": 2.62}, "notes_on_the_results": {"cautions": ["In cells 1, 2, 3, 5 and 6, halving or doubling the Gaussian changes the value at 300 K by 11 to 17%.", "In every cell, halving or doubling the Gaussian changes the value at 100 K by 25 to 42%."]}}, "minimum_thermal_conductivity": {"method": "Cahill and Pohl's formula, for comparison, with the speeds of sound from Voigt's averages of VASP's r²SCAN+rVV10 elastic constants. For those a learned potential proposed how the ions follow a strain.", "known_error": "For 17 films, the value at 300 K was a median 0.75 of the measured one, and 0.55 to 1.5 for eight in ten. It told them apart no better than one constant does.", "longitudinal_and_transverse_speeds_km_per_s": [13.5, 7.75], "at_300_k_w_per_m_k": 2.1, "at_high_temperature_w_per_m_k": 5.4}, "thermodynamics": {"method": "Our harmonic sums over the same r²SCAN+rVV10 modes of our DFT code, at constant volume.", "known_error": "They weren't checked against measurements. They leave out anharmonicity, expansion, the glass transition and the configurational entropy.", "heat_capacity_j_per_g_k": {"100 K": 0.119, "150 K": 0.286, "200 K": 0.487, "250 K": 0.701, "300 K": 0.916, "400 K": 1.3, "500 K": 1.62, "600 K": 1.86}, "vibrational_entropy_at_300_k_j_per_k_and_mole_of_atoms": 4.18, "zero_point_energy_mev_per_atom": 210.0}, "vibrations": {"method": "Our sums over the same harmonic r²SCAN+rVV10 modes and Allen–Feldman diffusivities of our DFT code, with the cells pooled. A participation ratio is 1 where all atoms share a mode's energy equally.", "known_error": "They weren't checked against measurements. In four cells of various glasses, VASP's wavenumbers agreed within about 5 cm⁻¹ (root mean square). So small a cell describes the lowest band poorly, and overstates a localised mode's participation ratio.", "columns": ["per cent of the modes", "their mean diffusivity in mm²/s", "per cent of the conductivity at 300 K", "their mean participation ratio at Γ", "per cent of the infrared intensity at Γ, by the Born charges of every cell"], "by_wavenumber_per_cm": {"0 to 200": [1.6, 2.618, 18.0, 0.28, 0.3], "200 to 400": [8.7, 1.082, 34.9, 0.35, 1.7], "400 to 600": [13.5, 0.725, 27.4, 0.4, 3.8], "600 to 800": [12.9, 0.485, 12.0, 0.36, 5.6], "800 to 1000": [13.9, 0.291, 4.6, 0.31, 9.5], "1000 to 1200": [17.1, 0.2, 2.2, 0.3, 18.6], "1200 to 1400": [14.2, 0.159, 0.8, 0.22, 19.1], "1400 to 1600": [5.3, 0.057, 0.1, 0.06, 8.0], "1600 to 1800": [0.9, 0.007, 0.0, 0.02, 1.0], "1800 to 2000": [0.4, 0.001, 0.0, 0.01, 0.4], "2000 to 2200": [0.6, 0.011, 0.0, 0.01, 3.0], "2200 to 2400": [0.6, 0.013, 0.0, 0.01, 2.0], "2400 to 2600": [1.5, 0.027, 0.0, 0.01, 6.4], "2600 to 2800": [2.2, 0.021, 0.0, 0.01, 5.2], "2800 to 3000": [1.8, 0.007, 0.0, 0.01, 4.9], "3000 to 3200": [0.8, 0.005, 0.0, 0.01, 3.0], "3200 to 3400": [2.2, 0.005, 0.0, 0.01, 5.1], "3400 to 3600": [1.5, 0.002, 0.0, 0.01, 1.9], "3600 to 3800": [0.4, 0.001, 0.0, 0.01, 0.5]}}, "dielectric_response": {"method": "Perturbation theory in r²SCAN+rVV10 by our DFT code, on a shifted 2×2×2 mesh, with the ions' part from the harmonic modes at Γ. One soft mode can dominate that part in a cell, so these are medians over every cell.", "known_error": "These weren't checked against measurements, and defect levels in a quenched cell's gap can inflate them. In 16 cells the electronic constant was a median 7% above that of a method in VASP, and the static one 11%.", "electronic_dielectric_constant": 5.41, "static_dielectric_constant": 8.94, "mean_born_charges_e": {"B": 1.29, "H": 0.01, "N": -1.97}}, "run_times": ["r²SCAN+rVV10 relaxation, perturbation theory with a field and Allen–Feldman sums in our DFT code, 6 runs (132 to 134 atoms): 451 to 551 s each on 16 vCPUs (AMD EPYC)."]}